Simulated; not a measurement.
{"formula": "Pd2SnTe", "space_group": "P-6m2", "property": "relaxed structure and formation energy", "method": {"name": "r²SCAN", "program": "dft", "known_error": "On compounds other than oxides and halides in our tests, it missed measured formation enthalpies by 0.06 eV per atom and volumes by 1.6% on average. Its competing phases and elements may have used one too. Put on one zero, their energies agreed within 0.13 meV per atom in nine of ten, but about one magnetic run in fifty ended in another state."}, "notes": ["A learned potential took the relaxation's first steps, and DFT finished it. No distortion of lower symmetry was looked for, except any that an order of spins or orbitals brings, so the crystal may be unstable against one.", "The values with spin–orbit coupling rest on a further run, with no atom moved. All the others leave it out.", "The hull is built from a list of measured and predicted phases of these elements, in the same method. Most of those were relaxed by a learned potential and then loosely by DFT, which in a few left the potential's cell as it was.", "In our tests the cohesive energies of 22 transition metals missed by 0.4 eV per atom on average, and a compound carries its elements' errors in proportion.", "The states at the Fermi level are averaged over about 0.1 eV.", "The formation energy is relative to fcc Pd (ferromagnetic in r²SCAN, unlike the real metal; the moments lower that metal by about 10 meV per Pd atom), grey Sn and trigonal Te."], "values": {"formation_energy_eV_per_atom": -0.454, "energy_above_hull_meV_per_atom": 6, "cohesive_energy_eV_per_atom": 3.89, "band_gap_eV": 0.0, "states_at_fermi_level_per_eV_per_atom": 0.34, "unenhanced_sommerfeld_coefficient_mJ_per_K2_per_mol_of_atoms": 0.8, "density_g_per_cm3": 9.11, "volume_Å3_per_atom": 20.92, "magnetic_order": "none", "formation_energy_with_spin_orbit_eV_per_atom": -0.446, "band_gap_with_spin_orbit_eV": 0.0, "states_at_fermi_level_with_spin_orbit_per_eV_per_atom": 0.33, "dimensions_of_bonding": 3, "is_polar": false, "nearest_neighbours_Å": {"Pd–Sn": 2.75, "Pd–Te": 2.79}, "neighbours": {"Pd": "3 Sn at 2.75 Å, 2 Pd at 2.78 and 2.94 Å and 3 Te at 2.79 Å", "Sn": "6 Pd at 2.75 Å", "Te": "6 Pd at 2.79 Å [distorted TePd₆ trigonal prism]"}, "lowest_mixture_of_other_formulas": [{"formula": "PdSnTe", "space_group": "Pbca", "share_of_atoms": 0.45, "formation_energy_eV_per_atom": -0.449, "structure_is_from": "the Materials Project"}, {"formula": "Pd5SnTe2", "space_group": "I4/mmm", "share_of_atoms": 0.4, "formation_energy_eV_per_atom": -0.447, "structure_is_from": "Alexandria"}, {"formula": "Pd2Sn", "space_group": "Pnma", "share_of_atoms": 0.15, "formation_energy_eV_per_atom": -0.528, "structure_is_from": "the Materials Project"}], "energy_above_that_mixture_meV_per_atom": 6}, "structure": {"cell": {"a": 4.108, "c": 5.726}, "sites": [["Pd", "2g", 0, 0, 0.2429], ["Sn", "1c", "1/3", "2/3", 0], ["Te", "1f", "2/3", "1/3", 0.5]], "relaxed_in": "r²SCAN", "before_relaxation": {"source": "a calculated one, made by putting other elements into a structure from the Materials Project or the Crystallography Open Database and relaxing it with the learned potential PET-OMat", "space_group": "P-6m2", "cell": {"a": 4.171, "c": 5.68}, "sites": [["Pd", "2g", 0, 0, 0.2456], ["Sn", "1c", "1/3", "2/3", 0], ["Te", "1f", "2/3", "1/3", 0.5]]}}, "notes_on_the_results": {"notes": ["Through its 3 Te, Pd shares a face with 1 Pd, and corners with 12 Pd (Pd–Te–Pd 95 to 130°). That count leaves out Sn.", "Another structure of this formula, one from Alexandria in space group P2_1/c, lies 2 meV per atom above the crystal, which counts as a tie, and its volume is about 2% larger.", "No lower state came from starting with parallel spins."]}, "run_times": {"relaxation_and_ground_state": ["The learned potential PET-MAD, first guess at the structure, which DFT may not use (4 atoms): 11 s on 4 vCPUs (AMD EPYC).", "r²SCAN single point, 4 runs (4 atoms): from 9 s (486 k-points, light settings) to 12 s (486 k-points, spin-polarised, light settings) on 4 vCPUs (AMD EPYC), summing to 43 s.", "r²SCAN relaxation (4 atoms, 567 k-points, 4 steps): 12 s on 4 vCPUs (AMD EPYC).", "r²SCAN relaxation (4 atoms, 3,072 k-points, 5 steps): 14 s on 16 vCPUs (AMD EPYC).", "r²SCAN single point with band energies (4 atoms, 700 k-points, bands at 218 k-points): 20 s on 4 vCPUs (AMD EPYC).", "r²SCAN single point with density of states (4 atoms, 1,960 k-points): 19 s on 4 vCPUs (AMD EPYC).", "r²SCAN+SOC single point with density of states (4 atoms, 1,960 k-points): 20 s on 16 vCPUs (AMD EPYC).", "Together these used 16 vCPU-minutes."]}}